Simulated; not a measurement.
{"material": "amorphous Sn₄₇Ga₂₂In₂₂W₉ oxide", "nominal_atomic_percent": {"Ga": 7.67, "In": 7.67, "O": 65.16, "Sn": 16.38, "W": 3.14}, "how_its_cells_were_made": "The learned potential PET-MAD-S 1.6 cooled 6 melts of about 102 atoms (starting temperature 3200 to 3900 K) at 69 to 85 K/ps, with its pressure corrected to DFT's, to 45% of their starting temperature, and then to 300 K in a few ps. VASP, in r²SCAN+rVV10 without spin, then relaxed each glass's atoms and volume at 0 K. Springs kept the hot anions from pairing. So fast a quench leaves more disorder than a real glass has, and the composition may really crystallise or unmix.", "cell": "Number 5 of 6. One cell's values scatter about the glass's.", "atoms_in_the_cell": {"Ga": 8, "In": 8, "O": 67, "Sn": 17, "W": 3}, "structure": {"method": "A learned potential's quench, last relaxed in r²SCAN+rVV10 by our DFT code.", "cubic_cell_side_angstrom": 10.889, "positions_angstrom": {"Ga": [[10.37, 2.3, 8.67], [5.75, 4.02, 7.79], [1.76, 4.98, 8.75], [5.28, 2.31, 5.24], [4.62, 6.79, 8.56], [0.43, 7.77, 10.33], [2.67, 3.19, 5.88], [4.89, 5.13, 5.0]], "In": [[9.15, 10.21, 9.07], [6.64, 3.99, 2.3], [9.01, 1.8, 0.73], [7.95, 5.96, 7.13], [3.36, 10.83, 3.95], [8.35, 2.6, 5.89], [4.34, 4.22, 10.69], [6.38, 8.12, 4.28]], "O": [[4.6, 3.4, 1.77], [8.54, 4.95, 2.02], [5.68, 1.37, 6.98], [6.37, 5.05, 0.35], [1.86, 6.55, 2.71], [3.04, 10.21, 5.89], [8.94, 4.36, 4.95], [5.22, 0.53, 10.69], [10.06, 3.11, 7.1], [8.07, 10.09, 4.81], [5.65, 7.56, 9.92], [7.9, 7.24, 0.74], [0.74, 3.48, 9.48], [6.53, 6.39, 2.98], [3.23, 4.69, 4.37], [1.0, 3.24, 4.89], [0.47, 0.96, 0.35], [8.9, 3.79, 10.59], [7.29, 2.05, 1.92], [4.1, 6.2, 1.57], [4.87, 8.72, 1.11], [7.81, 9.3, 7.53], [6.96, 9.27, 2.6], [2.24, 4.62, 0.53], [3.57, 1.92, 4.72], [7.73, 9.75, 10.65], [10.38, 6.25, 0.17], [1.18, 6.72, 8.89], [8.63, 0.64, 6.82], [5.94, 5.84, 7.76], [7.45, 3.87, 7.21], [1.75, 7.33, 5.69], [1.44, 9.32, 7.65], [0.47, 0.25, 3.3], [8.94, 0.04, 2.04], [6.06, 3.87, 4.31], [2.88, 0.03, 1.87], [4.03, 8.69, 3.77], [4.98, 6.88, 5.39], [7.86, 6.95, 5.27], [2.79, 1.88, 7.34], [0.75, 0.6, 5.93], [3.59, 5.29, 9.08], [10.73, 5.83, 4.27], [5.2, 0.62, 2.93], [5.75, 9.62, 5.69], [10.38, 9.18, 0.51], [3.84, 8.13, 7.75], [10.07, 6.14, 6.99], [9.45, 1.65, 4.32], [3.2, 2.2, 10.65], [6.83, 1.32, 4.95], [5.89, 10.49, 8.45], [1.57, 9.03, 2.98], [1.93, 8.59, 0.37], [3.13, 10.77, 8.78], [10.21, 8.47, 8.88], [10.53, 8.79, 5.49], [1.71, 4.57, 6.93], [5.33, 3.01, 9.23], [8.33, 6.05, 9.25], [9.03, 1.34, 9.59], [0.39, 0.67, 8.49], [4.54, 3.8, 6.38], [10.49, 3.02, 1.68], [2.07, 2.74, 2.4], [9.59, 7.79, 2.95]], "Sn": [[9.99, 10.71, 5.09], [1.32, 2.79, 0.42], [8.73, 6.0, 3.71], [0.57, 7.62, 3.97], [0.98, 10.27, 1.43], [4.25, 1.4, 1.34], [5.78, 9.54, 10.25], [0.28, 2.23, 3.37], [2.78, 4.74, 2.47], [10.8, 4.59, 5.92], [0.35, 7.74, 7.26], [8.65, 8.97, 1.5], [7.25, 0.39, 3.17], [3.56, 8.27, 5.83], [3.11, 8.01, 1.97], [5.94, 6.91, 1.07], [4.53, 1.24, 8.73]], "W": [[1.81, 0.17, 7.42], [6.9, 10.61, 6.69], [8.74, 5.53, 10.88]]}}, "density": {"method": "The volume that VASP's r²SCAN+rVV10 gave after the learned potential's quench.", "known_error": "It was 4% from the measured density (root mean square) in 45 oxide glasses and dense films.", "g_per_cm3": 6.58}, "thermal_conductivity": {"method": "Calculated by the harmonic theory of Allen and Feldman, in r²SCAN+rVV10 without spin, by our plane-wave PAW DFT code. That relaxed the cell's atoms again at its volume, to 0.003 eV/Å, and found its force constants by perturbation theory, at 500 eV and Γ. They were interpolated to 4×4×4 wavevectors, with the long-ranged forces of the Born charges. A mode's diffusivity sums its couplings to the others by the heat flux, and we gave that sum's delta function a Gaussian's standard deviation of 1.1 meV, which is four spacings of the lower half of the modes. The modes have Bose–Einstein statistics, and the structure is frozen at every temperature. Anharmonicity, the long free paths of sound waves, any electrons' heat and a film's interfaces are left out.", "known_error": "It usually reads low, and it failed its check on films. For about 55 bulk oxide glasses at room temperature, it gave a median 0.8 of the measured value, and 0.65 to 1.1 for eight in ten. About a quarter of those were measured as diffusivities, which we multiplied by our own heat capacities. For 19 oxide and nitride films the median was 0.8 too, but that range was 0.5 to 1.6, and it predicted the changes between one laboratory's films no better than assuming none. In–Zn and In–Ga–Zn oxides read 0.45 to 0.75, and no oxide of Hf or Zr could be checked. Other temperatures are nearly unchecked, and the cold values can be much lower still, as Si₃N₄'s was at 100 K.", "at_300_k_w_per_m_k": 0.801, "along_x_y_and_z_at_300_k_w_per_m_k": [0.771, 0.839, 0.792], "by_temperature_w_per_m_k": {"100 K": 0.432, "150 K": 0.578, "200 K": 0.679, "250 K": 0.75, "300 K": 0.801, "400 K": 0.863, "500 K": 0.897, "600 K": 0.918}}, "dielectric_response": {"method": "Perturbation theory in r²SCAN+rVV10 by our DFT code, on a shifted 2×2×2 mesh, with the ions' part from the harmonic modes at Γ. One soft mode can dominate that part in a cell.", "known_error": "These weren't themselves checked against measurements. In 356 oxide cells both constants were a median 2% above those of a method in VASP, whose static constant erred by about 25% against measured oxides. That one was 1.6 to 1.8 times too high for five of nine films with much La or Zr, and only 0.4 to 0.6 of the four highest measured constants, those of Nb₂O₅, SrTa₂O₆, LaLuO₃ and a bismuth borate.", "electronic_dielectric_constant": 4.25, "static_dielectric_constant": 15.5, "mean_born_charges_e": {"Ga": 3.16, "In": 3.44, "O": -2.1, "Sn": 4.12, "W": 6.07}}, "run_times": ["r²SCAN+rVV10 relaxation, perturbation theory with a field and Allen–Feldman sums in our DFT code (103 atoms): 613 s on 16 vCPUs (AMD EPYC)."]}